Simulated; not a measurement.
{"material": "Zn(0001) on Al-ended Ta₂AlC(0001) (211 MAX structure)", "family": "metal films on conducting carbides and nitrides", "design": {"metal": "Zn(0001)", "substrate": "Ta2AlC(0001):Al"}, "interface": "Zn(0001) on Al-ended Ta₂AlC(0001) (211 MAX structure)", "metal_structure": "hcp", "model": "A clean film on a clean face, at 0 K. It is strained to a common cell with at least six of its atoms to a layer, and never to a smaller one or a multiple of that, even where the two lattices match, so it usually meets the face at many different sites. The work of adhesion is the work to part them, or twice the metal's surface energy if that is less. The contact angle follows from it by the Young–Dupré equation.", "method": "r²SCAN+rVV10 with PAW at 450 eV, in the DFT code. The learned potential PET-MAD searched for the face's reconstruction and the film's placing, and DFT relaxed the lowest that it found, with the ceramic's lower half held and the film's outer layers rigid. There is no dipole correction. Each material's crystal and surface energy, and an insulator's band edges, were calculated once beforehand, and aren't among this design's timed runs.", "check_against_measurements": {"summary": "The work of adhesion was compared with published wetting, mostly read at second hand (Samsonov 1980, Xiao 1996, Nicholas 1998, Frage 2002, and others). Nearly all is of liquid drops, whose works were divided by 0.78, the median ratio of the liquids' measured tensions to the calculated surface energies. Only six pairs on these crystals were scored, too few for a verdict. Changes between Ag, Cu, Co and Ni on TiN were 0.89 J/m² off, against 1.68 for predicting none. The one change of substrate was 2.7 J/m² off, against a single doubtful angle for Co on ZrN, so the least change is supported only for a change of metal. On TiN and TiC, Ag, Cu, Co and Sn came out 0.5 to 1.2 J/m² too high. Pairs that reacted in the laboratory or were disputed were left out, though some are allowed here, such as Co on TiC. The angle was not scored, and the height is unchecked. Those six are all on the rock salt structure. Two that were found later, Cu on Mo₂C and Ag on Ti₂SnC, were missed by 0.1 and 0.2 J/m². The second was calculated to wet fully, so its value is just twice silver's surface energy. The other structures are unchecked, as are films of Sb, Bi and compounds.", "properties": {"work of adhesion": {"bar": "missed, with an error in a change of 1.30 J/m² where at most 0.45 was allowed, on 4 independent changes where 8 were needed", "least_change_taken_as_resolved": "1.5 J/m²"}}}, "warnings": ["This face's ending names its highest atoms, or an ionic crystal's highest cation, which needn't make up its whole outer plane."], "work_of_adhesion_J_per_m2": 1.15, "work_to_part_J_per_m2": 1.85, "work_to_part_before_sides_relax_J_per_m2": 2.03, "work_to_part_by_PET_MAD_J_per_m2": 1.35, "given_back_as_sides_relax_J_per_m2": {"film": 0.15, "ceramic": 0.02}, "contact_angle_degrees": 0, "metal_surface_energy_J_per_m2": 0.58, "ceramic_surface_energy_mean_of_both_faces_J_per_m2": 2.78, "first_layer_above_highest_ceramic_atom_angstrom": 2.42, "first_layer_to_nearest_ceramic_atom": {"Zn–Al": {"least_angstrom": 2.56, "mean_angstrom": 2.74, "film_atoms": 13, "film_atoms_near_the_least": 10, "near_means_within_angstrom": 0.35}, "Zn–Ta": {"least_angstrom": 4.28, "mean_angstrom": 4.79, "film_atoms": 13, "film_atoms_near_the_least": 4, "near_means_within_angstrom": 0.35}, "Zn–C": {"least_angstrom": 5.56, "mean_angstrom": 6.03, "film_atoms": 13, "film_atoms_near_the_least": 4, "near_means_within_angstrom": 0.35}}, "in_the_top_angstrom_of_a_cell_of_the_bare_face": "1 Al", "area_angstrom2": 73.4, "film_principal_strains": [-0.0245, -0.0245], "angle_as_laid_between_film_shortest_in_plane_bond_and_face_shortest_repeat_degrees": 13.9, "k_mesh": [3, 3, 1], "crystals": ["Ta₂AlC is indexed in P63/mmc, with a = 3.069 Å, c = 13.909 Å, as DFT relaxed it. It started from the Materials Project's entry mp-1025441, which PET-MAD relaxed first."], "structure_relaxed_by_PET_MAD": {"cell_angstrom": [[9.206, 0.0, 0.0], [4.603, 7.973, 0.0], [0.0, 0.0, 32.775]], "elements": ["Al", "Al", "Al", "Al", "Al", "Al", "Al", "Al", "Al", "Ta", "Ta", "Ta", "Ta", "Ta", "Ta", "Ta", "Ta", "Ta", "C", "C", "C", "C", "C", "C", "C", "C", "C", "Ta", "Ta", "Ta", "Ta", "Ta", "Ta", "Ta", "Ta", "Ta", "Al", "Al", "Al", "Al", "Al", "Al", "Al", "Al", "Al", "Ta", "Ta", "Ta", "Ta", "Ta", "Ta", "Ta", "Ta", "Ta", "C", "C", "C", "C", "C", "C", "C", "C", "C", "Ta", "Ta", "Ta", "Ta", "Ta", "Ta", "Ta", "Ta", "Ta", "Zn", "Zn", "Zn", "Zn", "Zn", "Zn", "Zn", "Zn", "Zn", "Zn", "Zn", "Zn", "Zn", "Zn", "Zn", "Zn", "Zn", "Zn", "Zn", "Zn", "Zn", "Zn", "Zn", "Zn", "Zn", "Zn", "Zn", "Zn", "Zn", "Zn", "Zn", "Zn", "Zn", "Zn", "Zn", "Zn", "Zn", "Zn", "Zn", "Zn", "Zn", "Zn", "Zn", "Zn", "Zn", "Zn", "Zn", "Zn", "Zn", "Zn", "Zn", "Zn"], "positions_angstrom": [[4.612, 6.326, 17.249], [1.59, 0.923, 17.187], [2.998, 3.542, 17.159], [7.762, 6.099, 17.22], [4.585, 0.858, 17.122], [6.022, 3.468, 17.222], [10.772, 6.217, 17.132], [7.661, 0.956, 17.117], [9.207, 3.511, 17.17], [6.154, 7.088, 15.018], [3.071, 1.773, 14.971], [4.596, 4.441, 15.009], [9.209, 7.081, 14.962], [6.129, 1.772, 14.965], [7.667, 4.413, 15.008], [12.285, 7.1, 14.969], [9.217, 1.777, 14.975], [10.738, 4.434, 14.983], [13.823, 7.971, 13.73], [10.745, 2.663, 13.718], [12.278, 5.318, 13.731], [7.672, 7.97, 13.725], [4.602, 2.671, 13.726], [6.139, 5.317, 13.747], [10.745, 7.973, 13.717], [7.676, 2.658, 13.724], [9.201, 5.308, 13.727], [4.61, 6.202, 12.467], [1.536, 0.883, 12.458], [3.07, 3.552, 12.457], [7.665, 6.197, 12.466], [4.6, 0.89, 12.454], [6.136, 3.553, 12.465], [10.742, 6.198, 12.456], [7.677, 0.89, 12.455], [9.203, 3.548, 12.456], [6.137, 7.087, 10.207], [3.069, 1.772, 10.207], [4.603, 4.429, 10.207], [9.206, 7.087, 10.207], [6.137, 1.772, 10.207], [7.672, 4.429, 10.207], [12.275, 7.087, 10.207], [9.206, 1.772, 10.207], [10.74, 4.429, 10.207], [4.605, 6.201, 7.965], [1.536, 0.886, 7.965], [3.07, 3.544, 7.965], [7.674, 6.201, 7.965], [4.605, 0.886, 7.965], [6.139, 3.544, 7.965], [10.742, 6.201, 7.965], [7.674, 0.886, 7.965], [9.208, 3.544, 7.965], [0.002, 0.001, 6.7], [1.536, 2.658, 6.7], [3.071, 5.316, 6.7], [3.071, 0.001, 6.7], [4.605, 2.658, 6.7], [6.139, 5.316, 6.7], [6.139, 0.001, 6.7], [7.674, 2.658, 6.7], [9.208, 5.316, 6.7], [6.14, 7.088, 5.5], [3.071, 1.773, 5.5], [4.606, 4.43, 5.5], [9.209, 7.088, 5.5], [6.14, 1.773, 5.5], [7.674, 4.43, 5.5], [12.277, 7.088, 5.5], [9.209, 1.773, 5.5], [10.743, 4.43, 5.5], [11.344, 5.35, 20.244], [13.876, 5.92, 20.014], [14.643, 8.369, 19.786], [15.336, 10.901, 19.373], [16.374, 6.515, 19.864], [17.079, 8.997, 19.527], [17.791, 11.525, 19.595], [18.796, 7.091, 19.276], [19.569, 9.594, 19.393], [20.255, 11.98, 20.016], [21.342, 7.631, 19.355], [22.056, 10.169, 19.487], [18.113, 4.665, 19.74], [16.407, 11.796, 22.462], [14.275, 4.429, 22.406], [15.003, 6.944, 22.235], [15.696, 9.38, 22.479], [16.778, 5.067, 22.202], [17.504, 7.584, 22.494], [18.154, 9.984, 21.817], [19.217, 5.713, 22.524], [19.92, 8.099, 21.743], [20.616, 10.504, 22.525], [12.504, 6.362, 22.529], [13.201, 8.786, 21.95], [23.11, 11.19, 22.514], [11.42, 5.289, 24.905], [13.899, 5.902, 24.905], [14.607, 8.355, 24.905], [15.315, 10.808, 24.905], [16.377, 6.515, 24.905], [17.085, 8.968, 24.905], [17.794, 11.422, 24.905], [18.856, 7.128, 24.905], [19.564, 9.582, 24.905], [20.272, 12.035, 24.905], [21.334, 7.742, 24.905], [22.042, 10.195, 24.905], [18.148, 4.675, 24.905], [16.377, 11.83, 27.275], [14.253, 4.471, 27.275], [14.961, 6.924, 27.275], [15.669, 9.377, 27.275], [16.731, 5.084, 27.275], [17.439, 7.537, 27.275], [18.148, 9.99, 27.275], [19.21, 5.698, 27.275], [19.918, 8.151, 27.275], [20.626, 10.604, 27.275], [12.482, 6.311, 27.275], [13.19, 8.764, 27.275], [23.105, 11.217, 27.275]]}, "structure_relaxed_by_DFT": {"cell_angstrom": [[9.206, 0.0, 0.0], [4.603, 7.973, 0.0], [0.0, 0.0, 32.775]], "elements": ["Al", "Al", "Al", "Al", "Al", "Al", "Al", "Al", "Al", "Ta", "Ta", "Ta", "Ta", "Ta", "Ta", "Ta", "Ta", "Ta", "C", "C", "C", "C", "C", "C", "C", "C", "C", "Ta", "Ta", "Ta", "Ta", "Ta", "Ta", "Ta", "Ta", "Ta", "Al", "Al", "Al", "Al", "Al", "Al", "Al", "Al", "Al", "Ta", "Ta", "Ta", "Ta", "Ta", "Ta", "Ta", "Ta", "Ta", "C", "C", "C", "C", "C", "C", "C", "C", "C", "Ta", "Ta", "Ta", "Ta", "Ta", "Ta", "Ta", "Ta", "Ta", "Zn", "Zn", "Zn", "Zn", "Zn", "Zn", "Zn", "Zn", "Zn", "Zn", "Zn", "Zn", "Zn", "Zn", "Zn", "Zn", "Zn", "Zn", "Zn", "Zn", "Zn", "Zn", "Zn", "Zn", "Zn", "Zn", "Zn", "Zn", "Zn", "Zn", "Zn", "Zn", "Zn", "Zn", "Zn", "Zn", "Zn", "Zn", "Zn", "Zn", "Zn", "Zn", "Zn", "Zn", "Zn", "Zn", "Zn", "Zn", "Zn", "Zn", "Zn", "Zn"], "positions_angstrom": [[4.644, 6.323, 17.188], [1.549, 0.972, 17.161], [2.996, 3.525, 17.145], [7.74, 6.101, 17.187], [4.524, 0.845, 17.091], [6.012, 3.536, 17.181], [10.814, 6.174, 17.099], [7.669, 0.992, 17.095], [9.264, 3.511, 17.143], [6.153, 7.097, 14.981], [3.065, 1.774, 14.93], [4.589, 4.444, 14.975], [9.215, 7.079, 14.923], [6.12, 1.774, 14.922], [7.665, 4.417, 14.975], [12.28, 7.109, 14.925], [9.206, 1.781, 14.932], [10.742, 4.437, 14.929], [13.824, 7.976, 13.694], [10.739, 2.663, 13.678], [12.278, 5.324, 13.691], [7.671, 7.972, 13.691], [4.595, 2.675, 13.69], [6.136, 5.32, 13.72], [10.739, 7.976, 13.678], [7.668, 2.663, 13.691], [9.197, 5.308, 13.69], [4.611, 6.204, 12.447], [1.535, 0.886, 12.434], [3.07, 3.552, 12.433], [7.665, 6.199, 12.447], [4.599, 0.892, 12.433], [6.134, 3.555, 12.446], [10.739, 6.202, 12.432], [7.675, 0.891, 12.433], [9.201, 3.547, 12.432], [6.137, 7.087, 10.207], [3.069, 1.772, 10.207], [4.603, 4.429, 10.207], [9.206, 7.087, 10.207], [6.137, 1.772, 10.207], [7.672, 4.429, 10.207], [12.275, 7.087, 10.207], [9.206, 1.772, 10.207], [10.74, 4.429, 10.207], [4.605, 6.201, 7.965], [1.536, 0.886, 7.965], [3.07, 3.544, 7.965], [7.674, 6.201, 7.965], [4.605, 0.886, 7.965], [6.139, 3.544, 7.965], [10.742, 6.201, 7.965], [7.674, 0.886, 7.965], [9.208, 3.544, 7.965], [0.002, 0.001, 6.7], [1.536, 2.658, 6.7], [3.071, 5.316, 6.7], [3.071, 0.001, 6.7], [4.605, 2.658, 6.7], [6.139, 5.316, 6.7], [6.139, 0.001, 6.7], [7.674, 2.658, 6.7], [9.208, 5.316, 6.7], [6.14, 7.088, 5.5], [3.071, 1.773, 5.5], [4.606, 4.43, 5.5], [9.209, 7.088, 5.5], [6.14, 1.773, 5.5], [7.674, 4.43, 5.5], [12.277, 7.088, 5.5], [9.209, 1.773, 5.5], [10.743, 4.43, 5.5], [11.382, 5.224, 19.867], [13.912, 5.805, 19.821], [14.645, 8.261, 19.74], [15.332, 10.708, 19.234], [16.396, 6.409, 19.81], [17.154, 8.877, 19.793], [17.782, 11.342, 19.732], [18.792, 7.031, 19.194], [19.63, 9.541, 19.188], [20.269, 11.92, 19.804], [21.384, 7.554, 19.224], [22.038, 10.037, 19.846], [18.143, 4.545, 19.665], [16.378, 11.74, 22.274], [14.258, 4.364, 22.135], [14.98, 6.845, 22.161], [15.696, 9.299, 22.226], [16.766, 4.977, 22.123], [17.5, 7.456, 22.235], [18.176, 9.888, 22.189], [19.224, 5.622, 22.215], [19.93, 8.058, 21.642], [20.632, 10.465, 22.23], [12.466, 6.251, 22.229], [13.193, 8.662, 22.203], [23.127, 11.113, 22.271], [11.437, 5.206, 24.664], [13.915, 5.819, 24.664], [14.624, 8.272, 24.664], [15.332, 10.725, 24.664], [16.394, 6.432, 24.664], [17.102, 8.886, 24.664], [17.81, 11.339, 24.664], [18.872, 7.046, 24.664], [19.581, 9.499, 24.664], [20.289, 11.952, 24.664], [21.351, 7.659, 24.664], [22.059, 10.112, 24.664], [18.164, 4.593, 24.664], [16.394, 11.748, 27.035], [14.27, 4.388, 27.035], [14.978, 6.841, 27.035], [15.686, 9.294, 27.035], [16.748, 5.002, 27.035], [17.456, 7.455, 27.035], [18.164, 9.908, 27.035], [19.227, 5.615, 27.035], [19.935, 8.068, 27.035], [20.643, 10.521, 27.035], [12.499, 6.228, 27.035], [13.207, 8.681, 27.035], [23.121, 11.134, 27.035]]}, "work_of_adhesion_is_capped": "The calculated work to part is larger than the metal's own work of cohesion, so the work of adhesion is the latter. The work to part is the interface's, and a margin of under about 0.1 J/m² doesn't settle which would break first.", "run_times": ["search of a film's placings with PET-MAD (124 atoms): 101 s on 16 vCPUs (AMD EPYC).", "r²SCAN+rVV10 relaxation of a slab, 5 runs (52 to 124 atoms): 44 to 686 s each on 16 vCPUs (AMD EPYC, Intel Xeon)."]}